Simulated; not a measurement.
{"formula": "Cu2UO2(PO4)2", "space_group": "C2/m", "property": "orbital make-up of the electronic states", "method": {"name": "r²SCAN+U (U = 3 eV on Cu), with Löwdin's projections of the states", "program": "our DFT code", "known_error": "In our tests on eleven compounds of Cr to Ni, VASP's U, which acts on other orbitals than our DFT code's, gave the d states 1 to 9 points more of the valence edge, in one made the lowest empty state another band's, and moved the d states' centre up by up to 0.4 eV and the anion's p down by up to 0.6 in the five where those were compared, while another choice of orbitals often changes a share by 10 to 60% of itself."}, "notes": ["Our DFT code projects the states on free atoms' orbitals, made orthogonal by Löwdin's method, and our own script averages over energy, so counts and shares are approximate.", "A shell's centre is the mean energy of the middle 80% of its filled states, over all its element's atoms, and its marks are the means around their 10% and 90% points. Its count includes its share of the bonds, so a formally empty shell has one too.", "What a shell has below the lowest energy that is counted, as in the 2s bands of N, O and F, is left out, so its count can be short.", "Energies are from the valence-band top, and states are counted down to −12 eV. A shell may have gaps between its marks, so its centre is a mean and needn't be a level. Weight in a distant band can pull a mark far out, and the centre too.", "The U lowers the filled states of the shell that it acts on and raises the empty ones, so these figures depend on its size.", "In reality the 5f states of U are much changed by spin–orbit coupling and by correlation, which are left out, so their figures are only a rough guide.", "The shares of the highest filled and the lowest empty state are means over any states that are degenerate with them. Those within 0.3 eV can differ, since a flatter band nearby can outweigh that state.", "The rest of the states lies in shells that aren't named, such as most elements' outer s, or in no orbital, as between the atoms. Most metals' empty p shells aren't projected on, so their neighbours' counts and shares take in part of that weight.", "The d shell of U is wide enough to take in part of the neighbours' states, so its weight in the filled states can be too high.", "The remaining notes are on the crystal's structure and ground state.", "In our tests on ten oxides and oxychlorides of divalent Cu, the gap in r²SCAN with a U missed measured ones by 0.4 eV on average, and was from 1.0 too narrow to 0.4 too wide.", "With spin–orbit coupling a gap in r²SCAN+U is usually too narrow, so it needn't be nearer the real one than the gap without.", "r²SCAN+U can choose the wrong magnetic order, or give one to a crystal that really has none."], "caution": "The crystal's structure or ground state is in some doubt; see the notes after the results.", "values": {"filled_shells": {"Cu 3d": {"electrons_per_atom": 9.2, "centre_eV": -3.26, "lower_mark_eV": -5.5, "upper_mark_eV": -1.4}, "U 6d": {"electrons_per_atom": 1.7, "centre_eV": -3.44, "lower_mark_eV": -6.3, "upper_mark_eV": -1.6}, "U 5f": {"electrons_per_atom": 2.6, "centre_eV": -1.66, "lower_mark_eV": -4.2, "upper_mark_eV": -0.2}, "P 3p": {"electrons_per_atom": 1.0, "centre_eV": -5.12, "lower_mark_eV": -6.8, "upper_mark_eV": -2.3}, "O 2p": {"electrons_per_atom": 4.9, "centre_eV": -2.8, "lower_mark_eV": -6.5, "upper_mark_eV": -0.6}}, "shares_within_0.3_eV_of_the_valence_band_top_percent": {"O 2p": 73, "U 5f": 15, "Cu 3d": 5, "the rest": 6}, "shares_within_0.3_eV_of_the_conduction_band_bottom_percent": {"Cu 3d": 68, "O 2p": 21, "U 5f": 5, "P 3p": 1, "the rest": 5}, "shares_of_the_highest_filled_state_percent": {"O 2p": 75, "U 5f": 15, "Cu 3d": 4, "the rest": 5}, "shares_of_the_lowest_empty_state_percent": {"Cu 3d": 73, "O 2p": 16, "U 5f": 3, "P 3p": 1, "the rest": 7}}, "structure": {"cell": {"a": 14.134, "b": 5.755, "c": 5.052, "beta": 108.09}, "sites": [["Cu", "4e", 0.25, 0.25, 0], ["U", "2c", 0, 0, 0.5], ["P", "4i", 0.3515, 0, 0.5856], ["O", "4i", 0.0958, 0, 0.8352], ["O", "4i", 0.2804, 0, 0.2792], ["O", "4i", 0.2862, 0, 0.783], ["O", "8j", 0.0859, 0.281, 0.3627]], "relaxed_in": "r²SCAN+U (U = 3 eV on Cu)", "starting_structure": "a calculated one from the Materials Project"}, "ground_state": {"method": "r²SCAN+U", "program": "our DFT code", "energy_above_hull_meV_per_atom": 0, "magnetic_order": "antiferromagnetic"}, "notes_on_the_results": {"notes": ["The remaining notes are on the crystal's structure and ground state.", "The electrons with a U may settle in several states, and this is the lowest that a search found in this cell."]}, "run_times": {"this_property": ["Our DFT code, r²SCAN+U single point with density of states (30 atoms, 4×4×4 k-mesh, 648-point k-mesh for the density of states, spin-polarised): 9.2 min on 16 vCPUs (AMD EPYC)."]}}